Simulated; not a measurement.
{"formula": "K2NaGaF6", "space_group": "Fm-3m", "property": "Bader charges", "method": {"name": "r²SCAN, with Bader's analysis of the density", "program": "our DFT code", "known_error": "In our tests on over 100 crystals, our DFT code's and VASP's mean charges of an element differed by 0.01 e in the median, and by about 0.3 e at most, in perchlorates, where our DFT code's match a calculation with all the electrons."}, "notes": ["A Bader charge is not an oxidation state: in a salt it's usually smaller, and in an alloy it also counts how the atoms share the space.", "Our own script averages the atoms' charges, and gives any maximum of the density on a bond between two like atoms of a non-metal or metalloid to those atoms.", "The remaining notes are on the crystal's structure and ground state.", "The gap of a halide in r²SCAN is typically 25 to 35% too narrow, by our tests."], "structure": {"cell": {"a": 8.213}, "sites": [["K", "8c", 0.25, 0.25, 0.25], ["Na", "4a", 0, 0, 0], ["Ga", "4b", 0.5, 0.5, 0.5], ["F", "24e", 0.2696, 0, 0]], "relaxed_in": "r²SCAN", "starting_structure": "a calculated one from the Materials Project"}, "values": {"mean_charges_e": {"K": 0.9, "Na": 0.9, "Ga": 2.19, "F": -0.82}, "mean_basin_volumes_Å3": {"K": 18.6, "Na": 7.3, "Ga": 6.3, "F": 14.6}}, "ground_state": {"method": "r²SCAN", "program": "our DFT code", "energy_above_hull_meV_per_atom": 0, "magnetic_order": "none"}, "run_times": {"this_property": ["Our DFT code, r²SCAN single point with Bader charges (10 atoms, 7×7×7 k-mesh): 9 s on 4 vCPUs (Intel Xeon)."]}}